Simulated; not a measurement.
{"formula": "Rb2CaBrCl3", "space_group": "Immm", "property": "electric field gradients and quadrupole couplings", "method": {"name": "r²SCAN+rVV10", "program": "dft", "known_error": "In our tests on 74 crystals, 83 quadrupole couplings of various elements lay typically 10% from the measured ones, and within 25% four times in five, though small ones can be far off."}, "notes": ["The gradients are for atoms at rest. Vzz is the tensor's principal value of largest size. A coupling is the size of eQVzz/h, for the isotope's tabulated quadrupole moment Q (Stone, IAEA, INDC(NDS)-0833, 2021). A site's number counts its element's sites in the structure's order.", "The remaining notes are on the crystal's structure and ground state.", "The gap of a halide in r²SCAN+rVV10 is typically 25 to 35% too narrow, by our tests."], "caution": "Some of these results are doubtful; see the notes after them.", "structure": {"cell": {"a": 5.303, "b": 5.56, "c": 16.416}, "sites": [["Rb", "4i", 0, 0, 0.3573], ["Ca", "2a", 0, 0, 0], ["Br", "2d", 0.5, 0, 0.5], ["Cl", "2b", 0, 0.5, 0.5], ["Cl", "4i", 0, 0, 0.1642]], "relaxed_in": "r²SCAN+rVV10", "starting_structure": "a calculated one from the Alexandria database"}, "values": {"sites": {"Rb": {"Vzz_1e21_V_per_m2": -2.67, "asymmetry": 0.18, "isotope": "87Rb", "quadrupole_coupling_size_MHz": 8.63, "highest_NQR_line_MHz": 4.34}, "Ca": {"Vzz_1e21_V_per_m2": 1.18, "asymmetry": 0.65, "isotope": "43Ca", "quadrupole_coupling_size_MHz": 1.16, "highest_NQR_line_MHz": 0.238}, "Br": {"Vzz_1e21_V_per_m2": 4.56, "asymmetry": 0.68, "isotope": "79Br", "quadrupole_coupling_size_MHz": 34.0, "highest_NQR_line_MHz": 18.3}, "Cl1": {"Vzz_1e21_V_per_m2": 2.32, "asymmetry": 0.91, "Vzz_axis": "along a (towards a neighbouring Ca)", "isotope": "35Cl", "quadrupole_coupling_size_MHz": 4.59, "highest_NQR_line_MHz": 2.59}, "Cl2": {"Vzz_1e21_V_per_m2": 1.13, "asymmetry": 0.43, "Vzz_axis": "along c (towards a neighbouring Ca)", "isotope": "35Cl", "quadrupole_coupling_size_MHz": 2.22, "highest_NQR_line_MHz": 1.15}}}, "ground_state": {"method": "r²SCAN+rVV10", "program": "dft", "energy_above_hull_meV_per_atom": 59, "magnetic_order": "none"}, "notes_on_the_results": {"notes": ["By Löwdin's projections, Cl1's p orbital along the axis of Vzz holds 1.82 electrons, and the two across it 1.90 each on average; Cl2's p orbital along the axis of Vzz holds 1.87 electrons, and the two across it 1.92 each on average. These counts move charge from anions to cations, so they compare only between sites with like neighbours, and to about 0.03 electron. In our tests an imbalance of under 0.2 electron followed the gradient poorly.", "Where the asymmetry is near 1, Vzz's sign and axis say little."]}, "run_times": {"this_property": ["r²SCAN+rVV10 single point with electric field gradients (7 atoms, 147 k-points): 18 s on 4 vCPUs (Intel Xeon).", "r²SCAN+rVV10 single point (7 atoms, 147 k-points): 30 s on 4 vCPUs (Intel Xeon).", "Together these used 3.2 vCPU-minutes."]}}